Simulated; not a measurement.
{"formula": "LiSr3Cd", "space_group": "Cmcm", "property": "orbital make-up of the electronic states", "method": {"name": "r²SCAN, with Löwdin's projections of the states", "program": "our DFT code", "known_error": "In our tests on 61 crystals, our DFT code and VASP agreed within 0.05 eV on a centre and 1 point on a share nine times in ten, but another choice of orbitals often changes a share by 10 to 60% of itself, and typically moves a centre by 0.1 eV, or by 0.3 for an early metal's d and 0.7 for a metal's p."}, "notes": ["Our DFT code projects the states on free atoms' orbitals, made orthogonal by Löwdin's method, and our own script averages over energy, so counts and shares are approximate.", "A shell's centre is the mean energy of the middle 80% of its filled states, over all its element's atoms, and its marks are the means around their 10% and 90% points. Its count includes its share of the bonds, so a formally empty shell has one too.", "In our tests against measurement (in arXiv:1505.05245 and arXiv:2007.11150), r²SCAN put the d states of Zn and Cd 1.6 to 3.2 eV too high.", "Energies are from the Fermi level, and states are counted down to −17 eV. A shell may have gaps between its marks, so its centre is a mean and needn't be a level. Weight in a distant band can pull a mark far out, and the centre too.", "Densities of states are of both spins, and are converged to about 5%, except beside narrow peaks and in dips. Those at the Fermi level are averaged over about 0.1 eV, so beside a steep edge they take in its tail.", "The rest of the states lies in shells that aren't named, such as most elements' outer s, or in no orbital, as between the atoms. Most metals' empty p shells aren't projected on, so their neighbours' counts and shares take in part of that weight.", "The empty d shell of Sr is projected on for the shares, and not for the counts.", "The d shell of Sr is wide enough to take in part of the neighbours' states, so its weight at the Fermi level can be too high."], "structure": {"cell": {"a": 5.848, "b": 22.8, "c": 5.852}, "sites": [["Li", "4c", 0, 0.1606, 0.25], ["Sr", "4c", 0, 0.5719, 0.25], ["Sr", "4c", 0, 0.7498, 0.25], ["Sr", "4c", 0, 0.9282, 0.25], ["Cd", "4c", 0, 0.34, 0.25]], "relaxed_in": "r²SCAN", "starting_structure": "a calculated one from the Alexandria database"}, "values": {"filled_shells": {"Cd 4d": {"electrons_per_atom": 10.0, "centre_eV": -8.79, "lower_mark_eV": -8.8, "upper_mark_eV": -8.7}}, "states_at_the_fermi_level_per_eV_per_atom": 1.03, "mean_states_per_eV_per_atom_in_ranges_from_the_fermi_level": {"−1.5 to 0 eV": 0.66, "−0.3 to 0 eV": 1.1, "0 to 0.3 eV": 0.93, "0 to 1.5 eV": 0.9}, "shares_at_the_fermi_level_percent": {"Sr 4d": 70, "the rest": 30}, "states_at_the_fermi_level_per_eV_per_atom_of_its_element": {"Sr 4d": 1.2, "Cd 4d": 0.007}}, "ground_state": {"method": "r²SCAN", "program": "our DFT code", "energy_above_hull_meV_per_atom": 15, "magnetic_order": "none"}, "notes_on_the_results": {"notes": ["Within 1.5 eV of the Fermi level the density of states, per eV and atom and averaged over about 0.1 eV, is highest (1.15) at +1.25 eV. Within 1.5 eV of the Fermi level it is lowest (0.40) at −1.05 eV."]}, "run_times": {"this_property": ["Our DFT code, r²SCAN single point with density of states, 2 runs (10 atoms, 294 k-points, 1,584-point k-mesh for the density of states): 48 s to 2.1 min each on 16 vCPUs (Intel Xeon).", "Of these, the runs added for the analysis of the shells (methods run: r²SCAN) used 34 vCPU-minutes.", "Of these, the runs added for the analysis of the Fermi level (methods run: r²SCAN) used 13 vCPU-minutes.", "A calculation may also rest on runs that weren't added for it."]}}